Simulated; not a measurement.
{"formula": "Lu2Ge2O7", "space_group": "C2/m", "property": "Seebeck coefficient against doping and temperature", "of": {"carriers": "electrons"}, "method": {"name": "Boltzmann equation at a constant relaxation time, on HSE06's bands with spin–orbit coupling, as our own script fitted them to its levels and r²SCAN's", "program": "The DFT code and BoltzTraP2 26.3.1", "known_error": "In our only tests with gaps over 1 eV in r²SCAN, on three oxides and TiCoSb, whose gaps reach 2.2 eV, it fell short of all 14 measured coefficients, typically by a third."}, "notes": ["BoltzTraP2 interpolated the bands from 294 k-points that symmetry leaves distinct, and misses further points near the edges by about 1 meV.", "Each mass is that of one parabolic band with as many electrons and the same conductivity or Seebeck coefficient.", "The values without an axis are for grains of all orientations side by side. In so low a symmetry the axes are the conductivity's principal ones, which are found anew at each doping and temperature.", "While one sign of carrier conducts, the coefficient depends on how the relaxation time changes with energy, and not on its length. The second set of values has scattering in proportion to the density of states, which in doped crystals missed measurements by more, nearly always falling short, and sometimes had the wrong sign.", "The highest power factor is sought among the dopings of 10¹⁷ to 10²¹ per cm³ that give the coefficient the carriers' own sign, and leave the Fermi level within 0.5 eV of the gap.", "Doping only moves the Fermi level in the static crystal's bands, which is crude at 10²¹ per cm³. Phonon drag and polarons are left out, and whether the crystal can be so doped or so heated isn't calculated.", "The remaining notes are on the crystal's structure and ground state.", "The gap in r²SCAN is typically 20 to 30% too narrow, by our tests."], "caution": "Some of these results are doubtful; see the notes after them.", "structure": {"cell": {"a": 6.862, "b": 8.99, "c": 4.953, "beta": 102.37}, "sites": [["Lu", "4g", 0, 0.3071, 0], ["Ge", "4i", 0.231, 0, 0.4084], ["O", "2c", 0, 0, 0.5], ["O", "4i", 0.4023, 0, 0.7252], ["O", "8j", 0.2398, 0.1606, 0.211]], "relaxed_in": "r²SCAN", "starting_structure": "a calculated one from the Alexandria database"}, "values": {"net_doping_per_cm3": [1e+18, 1e+19, 1e+20, 1e+21], "seebeck_coefficient_microvolt_per_K": {"300 K": [-378, -190, -57, null], "600 K": [-469, -274, -107, null], "900 K": [-523, -326, -147, null]}, "seebeck_coefficient_with_scattering_by_density_of_states_microvolt_per_K": {"300 K": [-330, -149, -36, null], "600 K": [-420, -228, -72, null], "900 K": [-472, -277, -104, null]}, "seebeck_coefficient_by_axis_microvolt_per_K": {"best conducting": {"300 K": [-378, -190, -57, null], "600 K": [-469, -274, -107, null], "900 K": [-522, -326, -146, null]}, "second": {"300 K": [-378, -190, -58, null], "600 K": [-469, -274, -108, null], "900 K": [-523, -327, -147, null]}, "third": {"300 K": [-379, -190, -57, null], "600 K": [-469, -275, -107, null], "900 K": [-522, -326, -146, null]}}, "conductivity_over_relaxation_time_1e18_per_ohm_m_s": {"300 K": [0.068, 0.67, 6.4, null], "600 K": [0.066, 0.65, 6.3, null], "900 K": [0.064, 0.64, 6.1, null]}, "conductivity_over_relaxation_time_by_axis_1e18_per_ohm_m_s": {"best conducting": {"300 K": [0.074, 0.74, 7.0, null], "600 K": [0.072, 0.72, 6.8, null], "900 K": [0.07, 0.69, 6.7, null]}, "second": {"300 K": [0.065, 0.64, 6.1, null], "600 K": [0.063, 0.62, 6.0, null], "900 K": [0.061, 0.61, 5.9, null]}, "third": {"300 K": [0.064, 0.64, 6.1, null], "600 K": [0.063, 0.62, 6.0, null], "900 K": [0.061, 0.61, 5.8, null]}}, "fermi_level_above_the_conduction_band_bottom_eV": {"300 K": [-0.05, 0.02, 0.18, null], "600 K": [-0.15, -0.02, 0.17, null], "900 K": [-0.28, -0.09, 0.15, null]}, "conductivity_mass_in_electron_masses": {"300 K": [0.42, 0.42, 0.44, null], "600 K": [0.43, 0.43, 0.45, null], "900 K": [0.44, 0.44, 0.46, null]}, "seebeck_mass_in_electron_masses": {"300 K": [0.41, 0.41, 0.42, null], "600 K": [0.41, 0.41, 0.42, null], "900 K": [0.42, 0.42, 0.42, null]}, "highest_power_factor_over_relaxation_time_1e10_W_per_m_K2_s": {"300 K": 2.6, "600 K": 7.4, "900 K": 13}, "doping_at_that_power_factor_per_cm3": {"300 K": 2e+19, "600 K": 7e+19, "900 K": 1e+20}, "seebeck_coefficient_at_that_power_factor_microvolt_per_K": {"300 K": -128, "600 K": -133, "900 K": -134}, "gap_of_these_bands_eV": 5.74}, "ground_state": {"method": "r²SCAN", "program": "dft", "energy_above_hull_meV_per_atom": 28, "magnetic_order": "none"}, "notes_on_the_results": {"notes": ["The bands are r²SCAN's, corrected by a fit to HSE06's own levels at 68 k-points. Near the edges the fit misses a point that is left out of it by about 25 meV, on average.", "The bands have a gap of 5.74 eV, against a gap of 4.41 eV in r²SCAN with spin–orbit coupling.", "Within 0.3 eV of their bottom, the conduction bands have minima at Γ (one valley). Near the valence band's top the fit misses one of HSE06's own levels by 95 meV.", "A null Seebeck coefficient at one doping is where the Fermi level would lie over 0.5 eV beyond the gap, which wasn't calculated.", "The remaining notes are on the crystal's structure and ground state.", "The crystal lies 28 meV per atom above another structure of this formula, one built by analogy with a form of Ho₂Ge₂O₇, in space group Fd-3m.", "Another structure of this formula, a measured one (COD 1563634) in space group P4_12_12, lies 9 meV per atom below the crystal."]}, "run_times": {"this_property": ["r²SCAN+SOC single point with band energies, 6 runs (11 atoms, 75 k-points): from 8 s (bands at 5 k-points) to 24 s (bands at 112 k-points) on 16 vCPUs (AMD EPYC), summing to 1.8 min.", "Gaussian-process model of a hybrid's correction to the bands, 5 runs: 1 to 4 s each on 4 vCPUs (AMD EPYC), summing to 12 s.", "HSE06+SOC single point with band energies, 4 runs (11 atoms, 24 k-points, light settings): from 41 s to 59 s (both of those: bands at 13 k-points) on 16 vCPUs (AMD EPYC), summing to 3.4 min.", "BoltzTraP2, band interpolation and Boltzmann transport (11 atoms, 9 bands, 294 irreducible k-points): 8 s on 4 vCPUs (AMD EPYC).", "BoltzTraP2, band interpolation and search for valleys (11 atoms, 9 bands, 294 irreducible k-points): 4 s on 4 vCPUs (AMD EPYC).", "Together these used 84 vCPU-minutes."]}}